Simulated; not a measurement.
{"formula": "Cr7(PO4)6", "space_group": "P-1", "property": "band gap and magnetic moments under pressure", "method": {"name": "r²SCAN+U (U = 1 eV on Cr), from cells of slightly less and more volume with the shape and atoms relaxed, at 0 K", "program": "dft", "known_error": "In our tests of r²SCAN on nine mostly stiff crystals without moments, the gap's dE/d ln V was on average 1.0 eV from the measured one and its dE/dP 7 meV per GPa, though a soft crystal's error per GPa can be many times that, and those tests say nothing of a magnet's slopes."}, "notes": ["The remaining notes are on the crystal's structure and ground state.", "In our tests on oxides, the gap in r²SCAN with a U missed measured ones by 0.5 eV on average, and was about as often too wide as too narrow.", "r²SCAN+U can choose the wrong magnetic order, or give one to a crystal that really has none."], "caution": "Some of these results are doubtful; see the notes after them.", "values": {"gap_slope_with_pressure_meV_per_GPa": -2.8, "gap_slope_with_log_volume_eV": 0.39, "least_direct_gap_slope_with_log_volume_eV": 0.33, "log_moment_slope_with_log_volume": 0.14, "hydrostatic_bulk_modulus_GPa": 140}, "structure": {"cell": {"a": 6.26, "b": 8.012, "c": 9.352, "alpha": 107.48, "beta": 107.96, "gamma": 100.75}, "sites": [["Cr", "1a", 0, 0, 0], ["Cr", "2i", 0.0472, 0.7094, 0.5259], ["Cr", "2i", 0.3024, 0.8322, 0.3209], ["Cr", "2i", 0.3781, 0.462, 0.1071], ["P", "2i", 0.0985, 0.5995, 0.8355], ["P", "2i", 0.2214, 0.1467, 0.7585], ["P", "2i", 0.3947, 0.243, 0.3627], ["O", "2i", 0.0052, 0.1788, 0.6427], ["O", "2i", 0.0785, 0.5487, 0.6561], ["O", "2i", 0.1151, 0.5275, 0.1596], ["O", "2i", 0.1272, 0.7975, 0.9168], ["O", "2i", 0.2039, 0.9466, 0.7014], ["O", "2i", 0.2198, 0.2126, 0.9312], ["O", "2i", 0.2515, 0.3008, 0.462], ["O", "2i", 0.2752, 0.0399, 0.241], ["O", "2i", 0.3193, 0.5474, 0.9215], ["O", "2i", 0.3609, 0.7341, 0.5084], ["O", "2i", 0.4371, 0.3613, 0.2692], ["O", "2i", 0.451, 0.2596, 0.7563]], "relaxed_in": "r²SCAN+U (U = 1 eV on Cr)", "starting_structure": "a calculated one from the Materials Project"}, "ground_state": {"method": "r²SCAN+U", "program": "dft", "energy_above_hull_meV_per_atom": 9, "band_gap_eV": 0.67, "magnetic_order": "antiferromagnetic"}, "notes_on_the_results": {"notes": ["With 2% less and more volume (steps of 0.02 in ln V), and the shape and atoms relaxed, in the same magnetic order, the pressure changes by +2.91 and −2.69 GPa, which is a bulk modulus of 140 GPa. Each 1% of volume changes a by 0.26%, b by 0.32% and c by 0.30%, and the angles too.", "The r²SCAN+U gap changes by −7 meV when squeezed and by +8 meV when stretched, so dE/d ln V is 0.39 eV and dE/dP is −2.8 meV per GPa.", "The least direct gap changes by −6 meV when squeezed and by +7 meV when stretched, so its dE/d ln V is 0.33 eV and its dE/dP is −2.3 meV per GPa.", "The integral of the spin density's size, which is 0.66 μB per atom, changes by −0.30% when squeezed and by +0.28% when stretched, so d ln m/d ln V is 0.14.", "A slope of under 1 eV in the volume is within the method's error, so even its sign is unsure."]}, "run_times": {"this_property": ["r²SCAN+U relaxation in a fixed cell, 11 runs (74 atoms, 48 k-points, spin-polarised): from 3.9 min (2 steps) to 12 min (7 steps) on 16 vCPUs, summing to 88 min.", "r²SCAN+U single point with band energies, 3 runs (74 atoms, 48 k-points, bands at 40 k-points, spin-polarised): 2.8 to 3.1 min each on 16 vCPUs (AMD EPYC), summing to 9.1 min.", "Together these used 26 vCPU-hours."]}}